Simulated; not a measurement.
{"formula": "ScPd2Al2", "space_group": "C2/m", "property": "Bader charges", "method": {"name": "r²SCAN, with Bader's analysis of the density", "program": "our DFT code", "known_error": "In our tests on over 100 crystals, our DFT code's and VASP's mean charges of an element differed by 0.01 e in the median, and by about 0.3 e at most, in perchlorates, where our DFT code's match a calculation with all the electrons."}, "notes": ["A Bader charge is not an oxidation state: in a salt it's usually smaller, and in an alloy it also counts how the atoms share the space.", "Our own script averages the atoms' charges, and gives any maximum of the density on a bond between two like atoms of a non-metal or metalloid to those atoms.", "Electrons between the atoms, as in an electride, count as an atom's unless the density has a maximum there."], "values": {"mean_charges_e": {"Sc": 1.61, "Pd": -2.05, "Al": 1.25}, "mean_basin_volumes_Å3": {"Sc": 11.1, "Pd": 25.7, "Al": 10.7}}, "structure": {"cell": {"a": 8.026, "b": 4.566, "c": 4.768, "beta": 105.87}, "sites": [["Sc", "2a", 0, 0, 0], ["Pd", "4i", 0.3769, 0, 0.2132], ["Al", "4i", 0.275, 0, 0.6656]], "relaxed_in": "r²SCAN", "starting_structure": "a calculated one from the Alexandria database"}, "ground_state": {"method": "r²SCAN", "program": "our DFT code", "energy_above_hull_meV_per_atom": 91, "magnetic_order": "none"}, "run_times": {"this_property": ["Our DFT code, r²SCAN single point with Bader charges (5 atoms, 1,089 k-points): 18 s on 4 vCPUs (AMD EPYC)."]}}